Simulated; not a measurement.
{"formula": "Au2NiAl", "space_group": "P4/mmm", "property": "relaxed structure and formation energy", "method": {"name": "r²SCAN", "program": "our DFT code", "known_error": "On alloys and other crystals with few anions or none in our tests, it missed measured formation enthalpies by 0.05 eV per atom and volumes by 1.5% on average. Its competing phases and elements may have used any of our builds. Put on one zero, their energies agreed within 0.13 meV per atom in nine of ten, but about one magnetic run in fifty ended in another state."}, "notes": ["A learned potential took the relaxation's first steps, and DFT finished it. No distortion of lower symmetry was looked for, except any that an order of spins or orbitals brings, so the crystal may be unstable against one.", "The values with spin–orbit coupling rest on a further run, with no atom moved. All the others leave it out. In our tests on six compounds, our DFT code and VASP differed by 0.01 eV per atom on average in the coupling's effect on the formation energy.", "The hull is built from a list of measured and predicted phases of these elements, in the same method. Most of those were relaxed by a learned potential and then loosely by DFT, which in a few left the potential's cell as it was.", "In our tests the cohesive energies of 22 transition metals missed by 0.4 eV per atom on average, and a compound carries its elements' errors in proportion.", "The states at the Fermi level are averaged over about 0.1 eV.", "The formation energy is relative to fcc Au, ferromagnetic fcc Ni and fcc Al."], "structure": {"cell": {"a": 4.034, "c": 3.62}, "sites": [["Au", "2e", 0, 0.5, 0.5], ["Ni", "1a", 0, 0, 0], ["Al", "1c", 0.5, 0.5, 0]], "relaxed_in": "r²SCAN", "before_relaxation": {"source": "a calculated one from the Alexandria database", "space_group": "P4/mmm", "cell": {"a": 4.101, "c": 3.625}, "sites": [["Au", "2e", 0, 0.5, 0.5], ["Ni", "1a", 0, 0, 0], ["Al", "1c", 0.5, 0.5, 0]]}}, "values": {"formation_energy_eV_per_atom": -0.241, "energy_above_hull_meV_per_atom": 97, "cohesive_energy_eV_per_atom": 4.01, "band_gap_eV": 0.0, "states_at_fermi_level_per_eV_per_atom": 0.46, "unenhanced_sommerfeld_coefficient_mJ_per_K2_per_mol_of_atoms": 1.08, "density_g_per_cm3": 13.52, "volume_Å3_per_atom": 14.73, "magnetic_order": "none", "formation_energy_with_spin_orbit_eV_per_atom": -0.266, "band_gap_with_spin_orbit_eV": 0.0, "states_at_fermi_level_with_spin_orbit_per_eV_per_atom": 0.46, "dimensions_of_bonding": 3, "is_polar": false, "nearest_neighbours_Å": {"Au–Al": 2.71, "Au–Ni": 2.71}, "neighbours": {"Au": "4 Ni at 2.71 Å, 4 Al at 2.71 Å and 4 Au at 2.85 Å [cuboctahedron]", "Ni": "8 Au at 2.71 Å and 4 Al at 2.85 Å [cuboctahedron]", "Al": "8 Au at 2.71 Å and 4 Ni at 2.85 Å [cuboctahedron]"}, "shortest_distances_of_other_pairs_Å": {"Ni–Ni": 3.62, "Al–Al": 3.62}, "lowest_mixture_of_other_formulas": [{"formula": "NiAl", "space_group": "Pm-3m", "share_of_atoms": 0.5, "formation_energy_eV_per_atom": -0.676, "structure_is_from": "the Materials Project"}, {"formula": "Au", "share_of_atoms": 0.5}], "energy_above_that_mixture_meV_per_atom": 97}, "notes_on_the_results": {"notes": ["Another structure of this formula, one built by analogy with a form of Au₂MnAl, in space group Fm-3m, lies 10 meV per atom above the crystal.", "No lower state came from starting with parallel or opposed spins. The first, coarse run had moments, which died in the relaxation."]}, "run_times": {"relaxation_and_ground_state": ["The learned potential PET-OMat, first guess at the structure, which DFT may not use (4 atoms): 5 s on 4 vCPUs (AMD EPYC).", "Our DFT code, r²SCAN single point, 11 runs: from 6 s (4 atoms, 588 k-points, light settings) to 22 s (8 atoms, 288 k-points, spin-polarised, light settings) on 4 vCPUs (Intel Xeon), summing to 2.1 min.", "Our DFT code, r²SCAN relaxation, 2 runs (4 atoms, 600 k-points, spin-polarised, 5 steps): 18 to 25 s each on 4 vCPUs (Intel Xeon).", "Our DFT code, r²SCAN relaxation (4 atoms, 3,328 k-points, 6 steps): 21 s on 16 vCPUs (Intel Xeon).", "Our DFT code, r²SCAN single point with band energies (4 atoms, 700 k-points, bands at 328 k-points): 16 s on 4 vCPUs (Intel Xeon).", "Our DFT code, r²SCAN single point with density of states (4 atoms, 2,304 k-points): 19 s on 4 vCPUs (Intel Xeon).", "Our DFT code, r²SCAN+SOC single point with density of states (4 atoms, 2,304 k-points): 23 s on 16 vCPUs (Intel Xeon).", "Together these used 26 vCPU-minutes."]}}